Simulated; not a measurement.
{"material": "amorphous Si₀.₉P₀.₁O₂.₀₅ on GaN", "family": "amorphous insulators on GaN and silicon carbide", "design": {"channel": "GaN", "host": "Si", "guest": "P", "share": 0.1, "nitrogen": 0}, "what": "one periodic stack of amorphous Si₀.₉P₀.₁O₂.₀₅ and GaN(0001), with two interfaces", "formula": "Ga120H18N120O91P4Si36", "method": "Quenched from the melt with the learned potential PET-MAD, and partly relaxed in r²SCAN with the channel's inner planes held. The barriers use this stack's line-up, HSE06 edges for the channel, and dielectric-dependent PBE0 edges for the vibrating glass. The channel is two mirrored halves, whose backs are capped with hydrogen and face each other across a gap.", "check_against_measurements": {"summary": "Barriers for holes were compared with 18 photoemission values from three groups, mostly of simple oxides on GaN. A change of insulator within one group's values was 0.63 eV off, against 1.03 eV for predicting no change, but among the metal oxides alone it was hardly better than predicting no change. Barriers for electrons failed the same check (1.6 eV off, no better than no change), and oxynitrides, the interface's own dipole and the other properties are unchecked.", "properties": {"barrier for holes": {"bar": "missed, with an error in a change of 0.63 eV, where 0.5 was allowed and predicting no change gives 1.03", "least_change_taken_as_resolved": "0.65 eV"}}, "failed": {"barrier for electrons": "an error in a change of 1.63 eV, against a bar of 0.50 and 1.60 for predicting no change"}}, "known_limit": "Against 12 measured cases on GaN and SiC, ten of this method's conduction edges were within about 0.8 eV, as often high as low. MgO's was about 3 eV too low, and that of an oxide of Al and Ti 1.5 eV too high. So a change in the barrier for electrons between insulators was no better than predicting none.", "caveats": ["By our own rule, a cell is partly crystallised if its cations' strongest Bragg peak is over half a perfect crystal's. Glassy ones have 0.15 to 0.4 of it, and some lie between.", "The hybrid's gaps of these glasses can miss those of real films by about 2 eV either way. Silica's is 9.9 eV against a measured 8.9 (Afanas'ev and Stesmans, 2000), and MgO's barriers on GaN are 2.3 eV for holes and 0.1 for electrons, against a measured 1.2 and 2.8 (Supardan and colleagues, 2019)."], "against_photoemission": "This very pair wasn't compared. In the check's SiO₂ on GaN, the barrier for holes is within 0.1 eV of the median of 2 series of measurements (whose values span 1.2 eV). This design may miss by another amount.", "quench_ps": 13.8, "partly_crystallised": false, "strongest_bragg_peak_of_the_cations": 0.242, "barriers_ev": {"electrons": 3.09, "holes": 3.476}, "r2scan_gap_at_one_k_point_ev": 1.593, "largest_force_left_ev_angstrom": 0.046, "structure_from_learned_potential": {"lattice_angstrom": [[9.567, 5.524, 0.0], [-9.567, 5.524, 0.0], [0.0, 0.0, 49.141]], "sites_fractional": [["Ga", 0.005, 0.5166, 0.5684], ["Ga", 0.17, 0.835, 0.5759], ["Ga", 0.0003, 0.9979, 0.5697], ["Ga", 0.1665, 0.3379, 0.5691], ["Ga", 0.3375, 0.6675, 0.5708], ["Ga", 0.331, 0.1674, 0.5648], ["Ga", 0.4989, 0.502, 0.5697], ["Ga", 0.6729, 0.8387, 0.5715], ["Ga", 0.504, 0.0057, 0.5723], ["Ga", 0.6648, 0.3344, 0.5736], ["Ga", 0.829, 0.6674, 0.5663], ["Ga", 0.8346, 0.1647, 0.5732], ["N", 0.1781, 0.6761, 0.5575], ["N", 0.3352, 0.0024, 0.5583], ["N", 0.1658, 0.1705, 0.557], ["N", 0.3339, 0.5019, 0.5561], ["N", 0.5032, 0.8372, 0.5593], ["N", 0.5004, 0.3349, 0.5581], ["N", 0.6617, 0.6682, 0.5568], ["N", 0.8382, 0.0034, 0.5568], ["N", 0.6725, 0.1735, 0.5586], ["N", 0.8289, 0.4965, 0.5571], ["N", 0.0038, 0.8313, 0.5573], ["N", 0.9985, 0.3403, 0.5595], ["Ga", 0.1692, 0.6691, 0.5182], ["Ga", 0.3333, 0.9979, 0.5182], ["Ga", 0.1653, 0.167, 0.5171], ["Ga", 0.3335, 0.5008, 0.5174], ["Ga", 0.5006, 0.8339, 0.519], ["Ga", 0.502, 0.3348, 0.5177], ["Ga", 0.6654, 0.6675, 0.5175], ["Ga", 0.8337, 0.0005, 0.5179], ["Ga", 0.668, 0.168, 0.5191], ["Ga", 0.832, 0.498, 0.5177], ["Ga", 0.0022, 0.8335, 0.5181], ["Ga", 0.9985, 0.3334, 0.5187], ["N", 0.0, 0.5, 0.5051], ["N", 0.1667, 0.8333, 0.5051], ["N", 0.0, 0.0, 0.5051], ["N", 0.1667, 0.3333, 0.5051], ["N", 0.3333, 0.6667, 0.5051], ["N", 0.3333, 0.1667, 0.5051], ["N", 0.5, 0.5, 0.5051], ["N", 0.6667, 0.8333, 0.5051], ["N", 0.5, 0.0, 0.5051], ["N", 0.6667, 0.3333, 0.5051], ["N", 0.8333, 0.6667, 0.5051], ["N", 0.8333, 0.1667, 0.5051], ["Ga", 0.0, 0.5, 0.4653], ["Ga", 0.1667, 0.8333, 0.4653], ["Ga", 0.0, 0.0, 0.4653], ["Ga", 0.1667, 0.3333, 0.4653], ["Ga", 0.3333, 0.6667, 0.4653], ["Ga", 0.3333, 0.1667, 0.4653], ["Ga", 0.5, 0.5, 0.4653], ["Ga", 0.6667, 0.8333, 0.4653], ["Ga", 0.5, 0.0, 0.4653], ["Ga", 0.6667, 0.3333, 0.4653], ["Ga", 0.8333, 0.6667, 0.4653], ["Ga", 0.8333, 0.1667, 0.4653], ["N", 0.1667, 0.6667, 0.4522], ["N", 0.3333, 1.0, 0.4522], ["N", 0.1667, 0.1667, 0.4522], ["N", 0.3333, 0.5, 0.4522], ["N", 0.5, 0.8333, 0.4522], ["N", 0.5, 0.3333, 0.4522], ["N", 0.6667, 0.6667, 0.4522], ["N", 0.8333, 1.0, 0.4522], ["N", 0.6667, 0.1667, 0.4522], ["N", 0.8333, 0.5, 0.4522], ["N", 0.0, 0.8333, 0.4522], ["N", 1.0, 0.3333, 0.4522], ["Ga", 0.1667, 0.6667, 0.4124], ["Ga", 0.3333, 1.0, 0.4124], ["Ga", 0.1667, 0.1667, 0.4124], ["Ga", 0.3333, 0.5, 0.4124], ["Ga", 0.5, 0.8333, 0.4124], ["Ga", 0.5, 0.3333, 0.4124], ["Ga", 0.6667, 0.6667, 0.4124], ["Ga", 0.8333, 1.0, 0.4124], ["Ga", 0.6667, 0.1667, 0.4124], ["Ga", 0.8333, 0.5, 0.4124], ["Ga", 0.0, 0.8333, 0.4124], ["Ga", 1.0, 0.3333, 0.4124], ["N", 0.0, 0.5, 0.3994], ["N", 0.1667, 0.8333, 0.3994], ["N", 0.0, 0.0, 0.3994], ["N", 0.1667, 0.3333, 0.3994], ["N", 0.3333, 0.6667, 0.3994], ["N", 0.3333, 0.1667, 0.3994], ["N", 0.5, 0.5, 0.3994], ["N", 0.6667, 0.8333, 0.3994], ["N", 0.5, 0.0, 0.3994], ["N", 0.6667, 0.3333, 0.3994], ["N", 0.8333, 0.6667, 0.3994], ["N", 0.8333, 0.1667, 0.3994], ["Ga", 0.0, 0.5, 0.3596], ["Ga", 0.1667, 0.8333, 0.3596], ["Ga", 0.0, 0.0, 0.3596], ["Ga", 0.1667, 0.3333, 0.3596], ["Ga", 0.3333, 0.6667, 0.3596], ["Ga", 0.3333, 0.1667, 0.3596], ["Ga", 0.5, 0.5, 0.3596], ["Ga", 0.6667, 0.8333, 0.3596], ["Ga", 0.5, 0.0, 0.3596], ["Ga", 0.6667, 0.3333, 0.3596], ["Ga", 0.8333, 0.6667, 0.3596], ["Ga", 0.8333, 0.1667, 0.3596], ["N", 0.1667, 0.6667, 0.3465], ["N", 0.3333, 1.0, 0.3465], ["N", 0.1667, 0.1667, 0.3465], ["N", 0.3333, 0.5, 0.3465], ["N", 0.5, 0.8333, 0.3465], ["N", 0.5, 0.3333, 0.3465], ["N", 0.6667, 0.6667, 0.3465], ["N", 0.8333, 1.0, 0.3465], ["N", 0.6667, 0.1667, 0.3465], ["N", 0.8333, 0.5, 0.3465], ["N", 0.0, 0.8333, 0.3465], ["N", 1.0, 0.3333, 0.3465], ["H", 0.3333, 1.0, 0.3258], ["H", 0.1667, 0.1667, 0.3258], ["H", 0.3333, 0.5, 0.3258], ["H", 0.5, 0.8333, 0.3258], ["H", 0.6667, 0.6667, 0.3258], ["H", 0.6667, 0.1667, 0.3258], ["H", 0.8333, 0.5, 0.3258], ["H", 0.0, 0.8333, 0.3258], ["H", 1.0, 0.3333, 0.3258], ["Ga", 0.0008, 0.4989, 0.997], ["Ga", 0.1613, 0.8311, 0.998], ["Ga", 0.0045, 0.0089, 0.0002], ["Ga", 0.1706, 0.3454, 0.9984], ["Ga", 0.3345, 0.6723, 0.0001], ["Ga", 0.3367, 0.1691, 0.9942], ["Ga", 0.4909, 0.494, 0.0009], ["Ga", 0.6683, 0.8384, 0.9989], ["Ga", 0.5, 0.9993, 0.9969], ["Ga", 0.6674, 0.3323, 0.0065], ["Ga", 0.8355, 0.6689, 0.006], ["Ga", 0.8371, 0.1683, 0.9996], ["N", 0.1616, 0.6664, 0.0123], ["N", 0.3315, 0.9991, 0.0104], ["N", 0.1764, 0.1786, 0.0114], ["N", 0.3343, 0.5072, 0.0145], ["N", 0.5017, 0.8365, 0.0132], ["N", 0.4995, 0.33, 0.0131], ["N", 0.6633, 0.6645, 0.0111], ["N", 0.8365, 0.0014, 0.0138], ["N", 0.6665, 0.1658, 0.0132], ["N", 0.8334, 0.501, 0.014], ["N", 0.9988, 0.837, 0.0141], ["N", 0.9973, 0.3354, 0.0131], ["Ga", 0.1658, 0.6665, 0.0518], ["Ga", 0.3337, 0.0003, 0.0508], ["Ga", 0.1696, 0.1699, 0.0514], ["Ga", 0.332, 0.5008, 0.053], ["Ga", 0.4997, 0.8338, 0.0522], ["Ga", 0.4975, 0.3316, 0.053], ["Ga", 0.6645, 0.6669, 0.0527], ["Ga", 0.8342, 0.0003, 0.0527], ["Ga", 0.6664, 0.1639, 0.053], ["Ga", 0.8353, 0.5, 0.054], ["Ga", 0.0021, 0.8358, 0.0535], ["Ga", 0.9998, 0.3337, 0.0522], ["N", 0.0, 0.5, 0.0659], ["N", 0.1667, 0.8333, 0.0659], ["N", 0.0, 0.0, 0.0659], ["N", 0.1667, 0.3333, 0.0659], ["N", 0.3333, 0.6667, 0.0659], ["N", 0.3333, 0.1667, 0.0659], ["N", 0.5, 0.5, 0.0659], ["N", 0.6667, 0.8333, 0.0659], ["N", 0.5, 0.0, 0.0659], ["N", 0.6667, 0.3333, 0.0659], ["N", 0.8333, 0.6667, 0.0659], ["N", 0.8333, 0.1667, 0.0659], ["Ga", 0.0, 0.5, 0.1057], ["Ga", 0.1667, 0.8333, 0.1057], ["Ga", 0.0, 0.0, 0.1057], ["Ga", 0.1667, 0.3333, 0.1057], ["Ga", 0.3333, 0.6667, 0.1057], ["Ga", 0.3333, 0.1667, 0.1057], ["Ga", 0.5, 0.5, 0.1057], ["Ga", 0.6667, 0.8333, 0.1057], ["Ga", 0.5, 0.0, 0.1057], ["Ga", 0.6667, 0.3333, 0.1057], ["Ga", 0.8333, 0.6667, 0.1057], ["Ga", 0.8333, 0.1667, 0.1057], ["N", 0.1667, 0.6667, 0.1187], ["N", 0.3333, 1.0, 0.1187], ["N", 0.1667, 0.1667, 0.1187], ["N", 0.3333, 0.5, 0.1187], ["N", 0.5, 0.8333, 0.1187], ["N", 0.5, 0.3333, 0.1187], ["N", 0.6667, 0.6667, 0.1187], ["N", 0.8333, 1.0, 0.1187], ["N", 0.6667, 0.1667, 0.1187], ["N", 0.8333, 0.5, 0.1187], ["N", 0.0, 0.8333, 0.1187], ["N", 1.0, 0.3333, 0.1187], ["Ga", 0.1667, 0.6667, 0.1586], ["Ga", 0.3333, 1.0, 0.1586], ["Ga", 0.1667, 0.1667, 0.1586], ["Ga", 0.3333, 0.5, 0.1586], ["Ga", 0.5, 0.8333, 0.1586], ["Ga", 0.5, 0.3333, 0.1586], ["Ga", 0.6667, 0.6667, 0.1586], ["Ga", 0.8333, 1.0, 0.1586], ["Ga", 0.6667, 0.1667, 0.1586], ["Ga", 0.8333, 0.5, 0.1586], ["Ga", 0.0, 0.8333, 0.1586], ["Ga", 1.0, 0.3333, 0.1586], ["N", 0.0, 0.5, 0.1716], ["N", 0.1667, 0.8333, 0.1716], ["N", 0.0, 0.0, 0.1716], ["N", 0.1667, 0.3333, 0.1716], ["N", 0.3333, 0.6667, 0.1716], ["N", 0.3333, 0.1667, 0.1716], ["N", 0.5, 0.5, 0.1716], ["N", 0.6667, 0.8333, 0.1716], ["N", 0.5, 0.0, 0.1716], ["N", 0.6667, 0.3333, 0.1716], ["N", 0.8333, 0.6667, 0.1716], ["N", 0.8333, 0.1667, 0.1716], ["Ga", 0.0, 0.5, 0.2114], ["Ga", 0.1667, 0.8333, 0.2114], ["Ga", 0.0, 0.0, 0.2114], ["Ga", 0.1667, 0.3333, 0.2114], ["Ga", 0.3333, 0.6667, 0.2114], ["Ga", 0.3333, 0.1667, 0.2114], ["Ga", 0.5, 0.5, 0.2114], ["Ga", 0.6667, 0.8333, 0.2114], ["Ga", 0.5, 0.0, 0.2114], ["Ga", 0.6667, 0.3333, 0.2114], ["Ga", 0.8333, 0.6667, 0.2114], ["Ga", 0.8333, 0.1667, 0.2114], ["N", 0.1667, 0.6667, 0.2244], ["N", 0.3333, 1.0, 0.2244], ["N", 0.1667, 0.1667, 0.2244], ["N", 0.3333, 0.5, 0.2244], ["N", 0.5, 0.8333, 0.2244], ["N", 0.5, 0.3333, 0.2244], ["N", 0.6667, 0.6667, 0.2244], ["N", 0.8333, 1.0, 0.2244], ["N", 0.6667, 0.1667, 0.2244], ["N", 0.8333, 0.5, 0.2244], ["N", 0.0, 0.8333, 0.2244], ["N", 1.0, 0.3333, 0.2244], ["H", 0.3333, 1.0, 0.2452], ["H", 0.1667, 0.1667, 0.2452], ["H", 0.3333, 0.5, 0.2452], ["H", 0.5, 0.8333, 0.2452], ["H", 0.6667, 0.6667, 0.2452], ["H", 0.6667, 0.1667, 0.2452], ["H", 0.8333, 0.5, 0.2452], ["H", 0.0, 0.8333, 0.2452], ["H", 1.0, 0.3333, 0.2452], ["Si", 0.7853, 0.3564, 0.8889], ["O", 0.1821, 0.9954, 0.6491], ["Si", 0.9671, 0.5215, 0.9319], ["O", 0.8241, 0.1466, 0.9633], ["Si", 0.8825, 0.6336, 0.745], ["O", 0.3017, 0.2638, 0.923], ["O", 0.7132, 0.1938, 0.8808], ["O", 0.6313, 0.3471, 0.6103], ["O", 0.3449, 0.4858, 0.8367], ["O", 0.706, 0.6561, 0.6906], ["O", 0.1542, 0.5281, 0.6715], ["Si", 0.3027, 0.6085, 0.8329], ["O", 0.4335, 0.0036, 0.6522], ["Si", 0.3339, 0.0923, 0.7318], ["O", 0.2625, 0.3086, 0.7513], ["O", 0.9662, 0.7661, 0.6369], ["O", 0.918, 0.9798, 0.6445], ["O", 0.1392, 0.5476, 0.8386], ["Si", 0.5082, 0.2148, 0.7791], ["O", 0.142, 0.4083, 0.9659], ["O", 0.6844, 0.8646, 0.9626], ["Si", 0.7567, 0.7236, 0.7873], ["O", 0.8076, 0.7161, 0.7569], ["O", 0.9164, 0.441, 0.8684], ["Si", 0.7394, 0.0669, 0.889], ["O", 0.1839, 0.2798, 0.8679], ["P", 0.2485, 0.6164, 0.7731], ["O", 0.9442, 0.6303, 0.9125], ["O", 0.6367, 0.9451, 0.8678], ["O", 0.4857, 0.1879, 0.7463], ["O", 0.7911, 0.6295, 0.6032], ["O", 0.3718, 0.6319, 0.7543], ["O", 0.7899, 0.5262, 0.721], ["O", 0.3401, 0.5148, 0.9271], ["O", 0.9781, 0.2767, 0.8385], ["O", 0.0289, 0.6498, 0.599], ["O", 0.1833, 0.68, 0.7103], ["O", 0.4585, 0.4857, 0.6068], ["O", 0.6009, 0.6995, 0.7834], ["Si", 0.89, 0.7341, 0.9031], ["O", 0.6783, 0.9878, 0.6474], ["O", 0.2393, 0.3774, 0.6988], ["O", 0.0338, 0.7595, 0.7356], ["O", 0.7521, 0.1222, 0.785], ["Si", 0.5089, 0.9187, 0.8483], ["O", 0.5587, 0.4671, 0.9271], ["O", 0.8672, 0.1345, 0.6084], ["O", 0.8732, 0.4974, 0.6328], ["O", 0.6879, 0.2235, 0.6487], ["Si", 0.2333, 0.5409, 0.9459], ["O", 0.5485, 0.8972, 0.7671], ["O", 0.1231, 0.5512, 0.9252], ["O", 0.4009, 0.4044, 0.9696], ["Si", 0.114, 0.6473, 0.6801], ["O", 0.0699, 0.9907, 0.6027], ["O", 0.8957, 0.5422, 0.769], ["O", 0.6047, 0.7508, 0.7295], ["O", 0.8454, 0.373, 0.9191], ["Si", 0.978, 0.4258, 0.84], ["O", 0.2642, 0.888, 0.6092], ["O", 0.9634, 0.8131, 0.8741], ["O", 0.3246, 0.1975, 0.7098], ["O", 0.8814, 0.4399, 0.817], ["Si", 0.1899, 0.7842, 0.7336], ["Si", 0.7851, 0.5611, 0.689], ["P", 0.6071, 0.016, 0.7898], ["P", 0.3273, 0.4863, 0.617], ["O", 0.4996, 0.0712, 0.7903], ["O", 0.3769, 0.2297, 0.7904], ["O", 0.3223, 0.681, 0.9635], ["Si", 0.0029, 0.9886, 0.8101], ["O", 0.7676, 0.6072, 0.8058], ["O", 0.7219, 0.8546, 0.6069], ["Si", 0.0337, 0.9427, 0.6337], ["O", 0.2195, 0.0085, 0.8662], ["O", 0.9058, 0.1194, 0.8828], ["O", 0.3976, 0.2541, 0.8521], ["O", 0.4865, 0.4742, 0.7202], ["O", 0.3845, 0.1453, 0.9588], ["O", 0.185, 0.9899, 0.9229], ["O", 0.6992, 0.0097, 0.9188], ["O", 0.3314, 0.6229, 0.6084], ["Si", 0.064, 0.9147, 0.946], ["Si", 0.3497, 0.3725, 0.8586], ["O", 0.0992, 0.1261, 0.7925], ["O", 0.5728, 0.9364, 0.8174], ["Si", 0.688, 0.0063, 0.952], ["Si", 0.7072, 0.3704, 0.6394], ["Si", 0.3296, 0.1338, 0.9279], ["O", 0.4248, 0.1418, 0.9006], ["O", 0.1992, 0.7719, 0.6591], ["Si", 0.5879, 0.0617, 0.6387], ["O", 0.3033, 0.9397, 0.7226], ["O", 0.4407, 0.6319, 0.6874], ["Si", 0.021, 0.1924, 0.8595], ["O", 0.8504, 0.8842, 0.7987], ["O", 0.671, 0.4055, 0.8841], ["Si", 0.7996, 0.4823, 0.7958], ["O", 0.0659, 0.8923, 0.8219], ["O", 0.1229, 0.48, 0.7727], ["O", 0.053, 0.0273, 0.9647], ["O", 0.7287, 0.6599, 0.8938], ["Si", 0.069, 0.9283, 0.8544], ["O", 0.4716, 0.4766, 0.8789], ["O", 0.951, 0.6138, 0.6811], ["O", 0.5473, 0.0065, 0.9614], ["Si", 0.2867, 0.5066, 0.6777], ["Si", 0.7956, 0.9909, 0.6265], ["Si", 0.3988, 0.4147, 0.9371], ["Si", 0.3861, 0.1163, 0.8686], ["Si", 0.2723, 0.9158, 0.6416], ["O", 0.5664, 0.0457, 0.6065], ["Si", 0.6074, 0.4995, 0.8959], ["O", 0.3918, 0.7527, 0.85], ["O", 0.9205, 0.8384, 0.9278], ["O", 0.3261, 0.6659, 0.8012], ["Si", 0.2355, 0.1857, 0.7728], ["O", 0.0081, 0.046, 0.8432], ["O", 0.2328, 0.7448, 0.7629], ["P", 0.9139, 0.6373, 0.6185], ["O", 0.1931, 0.3587, 0.6063], ["O", 0.2106, 0.0532, 0.7544], ["O", 0.0969, 0.8097, 0.9631], ["O", 0.6854, 0.4421, 0.6669], ["Si", 0.328, 0.3408, 0.7202], ["O", 0.4542, 0.0305, 0.8535], ["O", 0.9359, 0.5159, 0.9637], ["O", 0.3244, 0.4664, 0.6479], ["Si", 0.5633, 0.6305, 0.7062], ["O", 0.6504, 0.3496, 0.7877], ["Si", 0.5371, 0.7484, 0.7588]]}, "structure_after_r2scan": {"lattice_angstrom": [[9.567, 5.524, 0.0], [-9.567, 5.524, 0.0], [0.0, 0.0, 49.141]], "sites_fractional": [["Ga", 0.0036, 0.5124, 0.5687], ["Ga", 0.1699, 0.8316, 0.5756], ["Ga", 0.0002, 0.9938, 0.57], ["Ga", 0.1663, 0.3339, 0.5694], ["Ga", 0.3357, 0.6636, 0.5711], ["Ga", 0.331, 0.1647, 0.5653], ["Ga", 0.4991, 0.4999, 0.5698], ["Ga", 0.6723, 0.8353, 0.5717], ["Ga", 0.5037, 0.0019, 0.5724], ["Ga", 0.6638, 0.3309, 0.5737], ["Ga", 0.8283, 0.6636, 0.5667], ["Ga", 0.8344, 0.1603, 0.5737], ["N", 0.1765, 0.6724, 0.5576], ["N", 0.3355, 0.9999, 0.5585], ["N", 0.1649, 0.1663, 0.5572], ["N", 0.3333, 0.4987, 0.5562], ["N", 0.5021, 0.833, 0.5594], ["N", 0.5002, 0.3327, 0.5582], ["N", 0.6623, 0.6658, 0.5569], ["N", 0.838, 0.0001, 0.557], ["N", 0.6722, 0.1701, 0.559], ["N", 0.8282, 0.4932, 0.5571], ["N", 0.003, 0.8272, 0.5575], ["N", 0.9984, 0.3367, 0.56], ["Ga", 0.1691, 0.6688, 0.5182], ["Ga", 0.3336, 0.9978, 0.5183], ["Ga", 0.1653, 0.1666, 0.5173], ["Ga", 0.3334, 0.5006, 0.5175], ["Ga", 0.5004, 0.8332, 0.5191], ["Ga", 0.5019, 0.3346, 0.5178], ["Ga", 0.6656, 0.6674, 0.5176], ["Ga", 0.8336, 0.0002, 0.5181], ["Ga", 0.6682, 0.1678, 0.5193], ["Ga", 0.8319, 0.4978, 0.5177], ["Ga", 0.0018, 0.8329, 0.5182], ["Ga", 0.9984, 0.333, 0.5189], ["N", 0.0, 0.5, 0.5051], ["N", 0.1667, 0.8333, 0.5051], ["N", 0.0, 0.0, 0.5051], ["N", 0.1667, 0.3333, 0.5051], ["N", 0.3333, 0.6667, 0.5051], ["N", 0.3333, 0.1667, 0.5051], ["N", 0.5, 0.5, 0.5051], ["N", 0.6667, 0.8333, 0.5051], ["N", 0.5, 0.0, 0.5051], ["N", 0.6667, 0.3333, 0.5051], ["N", 0.8333, 0.6667, 0.5051], ["N", 0.8333, 0.1667, 0.5051], ["Ga", 0.0, 0.5, 0.4653], ["Ga", 0.1667, 0.8333, 0.4653], ["Ga", 0.0, 0.0, 0.4653], ["Ga", 0.1667, 0.3333, 0.4653], ["Ga", 0.3333, 0.6667, 0.4653], ["Ga", 0.3333, 0.1667, 0.4653], ["Ga", 0.5, 0.5, 0.4653], ["Ga", 0.6667, 0.8333, 0.4653], ["Ga", 0.5, 0.0, 0.4653], ["Ga", 0.6667, 0.3333, 0.4653], ["Ga", 0.8333, 0.6667, 0.4653], ["Ga", 0.8333, 0.1667, 0.4653], ["N", 0.1667, 0.6667, 0.4522], ["N", 0.3333, 1.0, 0.4522], ["N", 0.1667, 0.1667, 0.4522], ["N", 0.3333, 0.5, 0.4522], ["N", 0.5, 0.8333, 0.4522], ["N", 0.5, 0.3333, 0.4522], ["N", 0.6667, 0.6667, 0.4522], ["N", 0.8333, 1.0, 0.4522], ["N", 0.6667, 0.1667, 0.4522], ["N", 0.8333, 0.5, 0.4522], ["N", 0.0, 0.8333, 0.4522], ["N", 1.0, 0.3333, 0.4522], ["Ga", 0.1667, 0.6667, 0.4124], ["Ga", 0.3333, 1.0, 0.4124], ["Ga", 0.1667, 0.1667, 0.4124], ["Ga", 0.3333, 0.5, 0.4124], ["Ga", 0.5, 0.8333, 0.4124], ["Ga", 0.5, 0.3333, 0.4124], ["Ga", 0.6667, 0.6667, 0.4124], ["Ga", 0.8333, 1.0, 0.4124], ["Ga", 0.6667, 0.1667, 0.4124], ["Ga", 0.8333, 0.5, 0.4124], ["Ga", 0.0, 0.8333, 0.4124], ["Ga", 1.0, 0.3333, 0.4124], ["N", 0.0, 0.5, 0.3994], ["N", 0.1667, 0.8333, 0.3994], ["N", 0.0, 0.0, 0.3994], ["N", 0.1667, 0.3333, 0.3994], ["N", 0.3333, 0.6667, 0.3994], ["N", 0.3333, 0.1667, 0.3994], ["N", 0.5, 0.5, 0.3994], ["N", 0.6667, 0.8333, 0.3994], ["N", 0.5, 0.0, 0.3994], ["N", 0.6667, 0.3333, 0.3994], ["N", 0.8333, 0.6667, 0.3994], ["N", 0.8333, 0.1667, 0.3994], ["Ga", 0.0, 0.5, 0.3596], ["Ga", 0.1667, 0.8333, 0.3596], ["Ga", 0.0, 0.0, 0.3596], ["Ga", 0.1667, 0.3333, 0.3596], ["Ga", 0.3333, 0.6667, 0.3596], ["Ga", 0.3333, 0.1667, 0.3596], ["Ga", 0.5, 0.5, 0.3596], ["Ga", 0.6667, 0.8333, 0.3596], ["Ga", 0.5, 0.0, 0.3596], ["Ga", 0.6667, 0.3333, 0.3596], ["Ga", 0.8333, 0.6667, 0.3596], ["Ga", 0.8333, 0.1667, 0.3596], ["N", 0.1667, 0.6667, 0.3465], ["N", 0.3333, 1.0, 0.3465], ["N", 0.1667, 0.1667, 0.3465], ["N", 0.3333, 0.5, 0.3465], ["N", 0.5, 0.8333, 0.3465], ["N", 0.5, 0.3333, 0.3465], ["N", 0.6667, 0.6667, 0.3465], ["N", 0.8333, 1.0, 0.3465], ["N", 0.6667, 0.1667, 0.3465], ["N", 0.8333, 0.5, 0.3465], ["N", 0.0, 0.8333, 0.3465], ["N", 1.0, 0.3333, 0.3465], ["H", 0.3333, 1.0, 0.3258], ["H", 0.1667, 0.1667, 0.3258], ["H", 0.3333, 0.5, 0.3258], ["H", 0.5, 0.8333, 0.3258], ["H", 0.6667, 0.6667, 0.3258], ["H", 0.6667, 0.1667, 0.3258], ["H", 0.8333, 0.5, 0.3258], ["H", 0.0, 0.8333, 0.3258], ["H", 1.0, 0.3333, 0.3258], ["Ga", 0.9987, 0.4999, 0.9981], ["Ga", 0.1592, 0.8313, 0.9981], ["Ga", 0.0024, 0.0079, 0.0006], ["Ga", 0.1692, 0.3444, 0.9984], ["Ga", 0.3327, 0.6716, 0.0004], ["Ga", 0.3371, 0.1683, 0.9955], ["Ga", 0.4904, 0.495, 0.0017], ["Ga", 0.6669, 0.837, 0.9999], ["Ga", 0.499, 0.9983, 0.9973], ["Ga", 0.6663, 0.3323, 0.0064], ["Ga", 0.8351, 0.6693, 0.0058], ["Ga", 0.8352, 0.167, 0.9996], ["N", 0.1608, 0.6674, 0.0125], ["N", 0.3309, 0.9982, 0.0107], ["N", 0.1752, 0.1773, 0.0113], ["N", 0.3321, 0.5062, 0.0146], ["N", 0.5, 0.8354, 0.0135], ["N", 0.4989, 0.3304, 0.0134], ["N", 0.6632, 0.6643, 0.0118], ["N", 0.8352, 0.0014, 0.0141], ["N", 0.6654, 0.1657, 0.0131], ["N", 0.8322, 0.501, 0.0142], ["N", 0.9981, 0.8374, 0.0143], ["N", 0.9965, 0.335, 0.0129], ["Ga", 0.1659, 0.667, 0.052], ["Ga", 0.3334, 0.9998, 0.0511], ["Ga", 0.1693, 0.1696, 0.0515], ["Ga", 0.3315, 0.5007, 0.0531], ["Ga", 0.4994, 0.8336, 0.0524], ["Ga", 0.4977, 0.3317, 0.0532], ["Ga", 0.6648, 0.6669, 0.0529], ["Ga", 0.8341, 0.0005, 0.0529], ["Ga", 0.6663, 0.164, 0.0529], ["Ga", 0.8349, 0.5001, 0.0541], ["Ga", 0.002, 0.8358, 0.0536], ["Ga", 0.9997, 0.3334, 0.0522], ["N", 0.0, 0.5, 0.0659], ["N", 0.1667, 0.8333, 0.0659], ["N", 0.0, 0.0, 0.0659], ["N", 0.1667, 0.3333, 0.0659], ["N", 0.3333, 0.6667, 0.0659], ["N", 0.3333, 0.1667, 0.0659], ["N", 0.5, 0.5, 0.0659], ["N", 0.6667, 0.8333, 0.0659], ["N", 0.5, 0.0, 0.0659], ["N", 0.6667, 0.3333, 0.0659], ["N", 0.8333, 0.6667, 0.0659], ["N", 0.8333, 0.1667, 0.0659], ["Ga", 0.0, 0.5, 0.1057], ["Ga", 0.1667, 0.8333, 0.1057], ["Ga", 0.0, 0.0, 0.1057], ["Ga", 0.1667, 0.3333, 0.1057], ["Ga", 0.3333, 0.6667, 0.1057], ["Ga", 0.3333, 0.1667, 0.1057], ["Ga", 0.5, 0.5, 0.1057], ["Ga", 0.6667, 0.8333, 0.1057], ["Ga", 0.5, 0.0, 0.1057], ["Ga", 0.6667, 0.3333, 0.1057], ["Ga", 0.8333, 0.6667, 0.1057], ["Ga", 0.8333, 0.1667, 0.1057], ["N", 0.1667, 0.6667, 0.1187], ["N", 0.3333, 1.0, 0.1187], ["N", 0.1667, 0.1667, 0.1187], ["N", 0.3333, 0.5, 0.1187], ["N", 0.5, 0.8333, 0.1187], ["N", 0.5, 0.3333, 0.1187], ["N", 0.6667, 0.6667, 0.1187], ["N", 0.8333, 1.0, 0.1187], ["N", 0.6667, 0.1667, 0.1187], ["N", 0.8333, 0.5, 0.1187], ["N", 0.0, 0.8333, 0.1187], ["N", 1.0, 0.3333, 0.1187], ["Ga", 0.1667, 0.6667, 0.1586], ["Ga", 0.3333, 1.0, 0.1586], ["Ga", 0.1667, 0.1667, 0.1586], ["Ga", 0.3333, 0.5, 0.1586], ["Ga", 0.5, 0.8333, 0.1586], ["Ga", 0.5, 0.3333, 0.1586], ["Ga", 0.6667, 0.6667, 0.1586], ["Ga", 0.8333, 1.0, 0.1586], ["Ga", 0.6667, 0.1667, 0.1586], ["Ga", 0.8333, 0.5, 0.1586], ["Ga", 0.0, 0.8333, 0.1586], ["Ga", 1.0, 0.3333, 0.1586], ["N", 0.0, 0.5, 0.1716], ["N", 0.1667, 0.8333, 0.1716], ["N", 0.0, 0.0, 0.1716], ["N", 0.1667, 0.3333, 0.1716], ["N", 0.3333, 0.6667, 0.1716], ["N", 0.3333, 0.1667, 0.1716], ["N", 0.5, 0.5, 0.1716], ["N", 0.6667, 0.8333, 0.1716], ["N", 0.5, 0.0, 0.1716], ["N", 0.6667, 0.3333, 0.1716], ["N", 0.8333, 0.6667, 0.1716], ["N", 0.8333, 0.1667, 0.1716], ["Ga", 0.0, 0.5, 0.2114], ["Ga", 0.1667, 0.8333, 0.2114], ["Ga", 0.0, 0.0, 0.2114], ["Ga", 0.1667, 0.3333, 0.2114], ["Ga", 0.3333, 0.6667, 0.2114], ["Ga", 0.3333, 0.1667, 0.2114], ["Ga", 0.5, 0.5, 0.2114], ["Ga", 0.6667, 0.8333, 0.2114], ["Ga", 0.5, 0.0, 0.2114], ["Ga", 0.6667, 0.3333, 0.2114], ["Ga", 0.8333, 0.6667, 0.2114], ["Ga", 0.8333, 0.1667, 0.2114], ["N", 0.1667, 0.6667, 0.2244], ["N", 0.3333, 1.0, 0.2244], ["N", 0.1667, 0.1667, 0.2244], ["N", 0.3333, 0.5, 0.2244], ["N", 0.5, 0.8333, 0.2244], ["N", 0.5, 0.3333, 0.2244], ["N", 0.6667, 0.6667, 0.2244], ["N", 0.8333, 1.0, 0.2244], ["N", 0.6667, 0.1667, 0.2244], ["N", 0.8333, 0.5, 0.2244], ["N", 0.0, 0.8333, 0.2244], ["N", 1.0, 0.3333, 0.2244], ["H", 0.3333, 1.0, 0.2452], ["H", 0.1667, 0.1667, 0.2452], ["H", 0.3333, 0.5, 0.2452], ["H", 0.5, 0.8333, 0.2452], ["H", 0.6667, 0.6667, 0.2452], ["H", 0.6667, 0.1667, 0.2452], ["H", 0.8333, 0.5, 0.2452], ["H", 0.0, 0.8333, 0.2452], ["H", 1.0, 0.3333, 0.2452], ["Si", 0.7822, 0.3461, 0.8903], ["O", 0.1777, 0.9826, 0.6496], ["Si", 0.9663, 0.5185, 0.9324], ["O", 0.8174, 0.1396, 0.9634], ["Si", 0.8846, 0.6245, 0.7456], ["O", 0.3076, 0.2686, 0.9236], ["O", 0.7103, 0.183, 0.8829], ["O", 0.6281, 0.3365, 0.6107], ["O", 0.3395, 0.4735, 0.8374], ["O", 0.7069, 0.6464, 0.6913], ["O", 0.1538, 0.5171, 0.6723], ["Si", 0.2989, 0.5972, 0.8341], ["O", 0.4292, 0.9908, 0.6524], ["Si", 0.3366, 0.0844, 0.7324], ["O", 0.2646, 0.3014, 0.7513], ["O", 0.9622, 0.7545, 0.6375], ["O", 0.9141, 0.9689, 0.6451], ["O", 0.1362, 0.5376, 0.8402], ["Si", 0.5101, 0.2077, 0.7797], ["O", 0.1446, 0.4004, 0.9649], ["O", 0.6792, 0.8571, 0.9635], ["Si", 0.7613, 0.7175, 0.7879], ["O", 0.8104, 0.7075, 0.7575], ["O", 0.9131, 0.4281, 0.8697], ["Si", 0.7369, 0.0552, 0.8898], ["O", 0.1814, 0.2695, 0.8693], ["P", 0.2507, 0.6082, 0.7737], ["O", 0.9418, 0.6255, 0.9128], ["O", 0.6362, 0.936, 0.868], ["O", 0.4881, 0.18, 0.7471], ["O", 0.7884, 0.6201, 0.6035], ["O", 0.3767, 0.6249, 0.7559], ["O", 0.7906, 0.5166, 0.7218], ["O", 0.3443, 0.5186, 0.9267], ["O", 0.976, 0.2664, 0.8395], ["O", 0.0256, 0.6381, 0.5998], ["O", 0.1846, 0.6717, 0.7105], ["O", 0.4645, 0.4908, 0.607], ["O", 0.6066, 0.6967, 0.7842], ["Si", 0.8898, 0.7289, 0.9022], ["O", 0.6757, 0.978, 0.6479], ["O", 0.2418, 0.368, 0.6987], ["O", 0.0363, 0.7505, 0.7365], ["O", 0.7518, 0.1128, 0.789], ["Si", 0.5043, 0.9065, 0.8495], ["O", 0.5648, 0.4713, 0.9273], ["O", 0.8648, 0.127, 0.6091], ["O", 0.8681, 0.4871, 0.6336], ["O", 0.6822, 0.212, 0.6494], ["Si", 0.2326, 0.5367, 0.9458], ["O", 0.5532, 0.8924, 0.7678], ["O", 0.1209, 0.5463, 0.9253], ["O", 0.41, 0.4147, 0.9695], ["Si", 0.1133, 0.6363, 0.6804], ["O", 0.0644, 0.9809, 0.6033], ["O", 0.8973, 0.5333, 0.7697], ["O", 0.6066, 0.7429, 0.7301], ["O", 0.8422, 0.3685, 0.9207], ["Si", 0.9753, 0.4151, 0.8412], ["O", 0.2599, 0.878, 0.6093], ["O", 0.9632, 0.8016, 0.8729], ["O", 0.3276, 0.1891, 0.7104], ["O", 0.8815, 0.4326, 0.8182], ["Si", 0.1923, 0.7754, 0.734], ["Si", 0.7844, 0.55, 0.6897], ["P", 0.605, 0.0064, 0.7914], ["P", 0.3286, 0.4814, 0.617], ["O", 0.499, 0.0632, 0.7911], ["O", 0.3796, 0.2244, 0.7909], ["O", 0.3169, 0.6756, 0.9639], ["Si", 0.0089, 0.9848, 0.8104], ["O", 0.7704, 0.6004, 0.8065], ["O", 0.7196, 0.8471, 0.6072], ["Si", 0.0293, 0.9313, 0.6342], ["O", 0.2182, 0.9984, 0.8682], ["O", 0.9034, 0.1071, 0.8836], ["O", 0.3934, 0.2424, 0.8529], ["O", 0.4884, 0.4663, 0.721], ["O", 0.3841, 0.1469, 0.9598], ["O", 0.1826, 0.9959, 0.9239], ["O", 0.6942, 0.9952, 0.9193], ["O", 0.3228, 0.6133, 0.6087], ["Si", 0.0573, 0.9156, 0.9458], ["Si", 0.3466, 0.3616, 0.8594], ["O", 0.1039, 0.1235, 0.7932], ["O", 0.5603, 0.9198, 0.8181], ["Si", 0.6824, 0.9976, 0.9524], ["Si", 0.7028, 0.3593, 0.6399], ["Si", 0.3299, 0.1356, 0.929], ["O", 0.4241, 0.1376, 0.9019], ["O", 0.1961, 0.76, 0.6592], ["Si", 0.5842, 0.0504, 0.639], ["O", 0.3056, 0.9315, 0.7234], ["O", 0.4409, 0.6232, 0.6883], ["Si", 0.0192, 0.1823, 0.8605], ["O", 0.8572, 0.878, 0.7992], ["O", 0.6681, 0.395, 0.8851], ["Si", 0.8014, 0.4746, 0.7966], ["O", 0.0774, 0.8929, 0.8219], ["O", 0.1254, 0.4717, 0.7726], ["O", 0.0361, 0.0217, 0.9645], ["O", 0.7293, 0.6538, 0.8923], ["Si", 0.0727, 0.9213, 0.8544], ["O", 0.4706, 0.4672, 0.879], ["O", 0.9501, 0.6018, 0.6819], ["O", 0.5417, 0.9987, 0.9617], ["Si", 0.2879, 0.4979, 0.6779], ["Si", 0.7935, 0.9824, 0.627], ["Si", 0.4051, 0.421, 0.9372], ["Si", 0.3847, 0.1074, 0.87], ["Si", 0.2682, 0.9038, 0.6416], ["O", 0.5641, 0.0348, 0.6068], ["Si", 0.6084, 0.4942, 0.8957], ["O", 0.3879, 0.7404, 0.8516], ["O", 0.9193, 0.8374, 0.9261], ["O", 0.3217, 0.6551, 0.8024], ["Si", 0.2387, 0.1802, 0.7731], ["O", 0.0101, 0.0389, 0.8436], ["O", 0.2365, 0.737, 0.7633], ["P", 0.9103, 0.6263, 0.6188], ["O", 0.1991, 0.3487, 0.6065], ["O", 0.2145, 0.0466, 0.7552], ["O", 0.0917, 0.8126, 0.9633], ["O", 0.683, 0.4297, 0.668], ["Si", 0.3302, 0.3322, 0.7204], ["O", 0.4518, 0.0196, 0.8553], ["O", 0.9382, 0.5175, 0.9643], ["O", 0.3272, 0.4619, 0.648], ["Si", 0.5644, 0.6221, 0.7068], ["O", 0.652, 0.3416, 0.7887], ["Si", 0.5417, 0.7434, 0.7595]]}, "definitions": "The barrier for holes is the channel's valence edge less the insulator's, and that for electrons is the insulator's conduction edge less the channel's. By our own rule, the glass's valence edge passes over one filled level for every 20 anions, which in oxides usually puts it 0.2 to 0.7 eV under the highest, and with nitrogen can put it further. Its conduction edge passes over up to as many empty levels that are spread over fewer than ten atoms.", "run_times": ["r²SCAN and HSE06 on the channel's crystal (4 atoms): 11 s on 16 vCPUs (Intel Xeon).", "melt, quench and vibrations of the glass with PET-MAD, 6 runs (116 atoms): 1,612 to 3,331 s each on 4 vCPUs (AMD EPYC, Intel Xeon).", "r²SCAN relaxation of the glass in the DFT code, 6 runs (116 atoms): 200 to 483 s each on 16 vCPUs (AMD EPYC).", "levels of the glass in the DFT code, once with HSE06 and twice with dielectric-dependent PBE0, 6 runs (116 atoms): 255 to 432 s each on 16 vCPUs (AMD EPYC, Intel Xeon).", "melt and quench of the insulator on the channel with PET-MAD, 10 runs (299 atoms): 1,452 to 3,161 s each on 16 vCPUs (AMD EPYC).", "r²SCAN relaxation of the stack in the DFT code, 10 runs (389 atoms): 347 to 1,696 s each on 16 vCPUs (AMD EPYC, Intel Xeon)."]}